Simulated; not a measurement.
{"formula": "Cs2SnI6", "space_group": "Fm-3m", "property": "an insulator's quasiparticle gap, with spin–orbit coupling", "method": {"name": "G₀W₀ with spin–orbit coupling, starting from the crystal as relaxed in r²SCAN+rVV10", "program": "dft", "run_in": "G₀W₀ with spin–orbit coupling", "as_run": ["G₀W₀ from r²SCAN, by the DFT code, on the structure that r²SCAN+rVV10 relaxed in the DFT code, with the screening's full dependence on frequency and without phonons. Each band edge is then moved as spin–orbit coupling moves it in r²SCAN."], "by_quantity": ["band gap, least direct gap: G₀W₀ from r²SCAN, plus r²SCAN's shift by spin–orbit coupling"], "in_general": "One step of many-body perturbation theory corrects the band edges, usually r²SCAN's. With elements beyond Ni, each then moves as spin–orbit coupling moves it in r²SCAN. Excitons and phonons are left out. On 23 heavy-atom crystals it missed measured gaps by 0.2 eV on average and 0.9 at worst, mostly too wide. Beyond those, CsF's was 0.8 too narrow. Copper's filled d levels make gaps about 1 eV too narrow, probably partly because our basis is incomplete. The DFT code calculates the quasiparticle levels, and r²SCAN's with and without the coupling. Our own scripts extrapolate the first in plane waves and k-points, interpolate them onto the crystal's denser bands, and add the coupling's effect.", "caveats": ["No parameter was fitted to measurement, but r²SCAN is G₀W₀'s usual start here because it came nearest to measured gaps in tests, which may have included this crystal."]}, "notes": ["G₀W₀ from r²SCAN, by the DFT code, on the structure that r²SCAN+rVV10 relaxed in the DFT code, with the screening's full dependence on frequency and without phonons. Each band edge is then moved as spin–orbit coupling moves it in r²SCAN."], "caution": "Some of these results are doubtful; see the notes after them.", "values": {"band_gap_by_G₀W₀_plus_r²SCAN's_shift_by_spin–orbit_coupling_in_eV": 1.46, "least_direct_gap_by_G₀W₀_plus_r²SCAN's_shift_by_spin–orbit_coupling_in_eV": 1.46, "excess_of_the_least_direct_gap_over_the_band_gap_by_G₀W₀_plus_r²SCAN's_shift_by_spin–orbit_coupling_in_eV": 0}, "structure": {"cell": {"a": 11.613}, "sites": [["Cs", "8c", 0.25, 0.25, 0.25], ["Sn", "4a", 0, 0, 0], ["I", "24e", 0.2474, 0, 0]], "relaxed_in": "r²SCAN+rVV10", "starting_structure": "a measured one from the Crystallography Open Database"}, "notes_on_the_results": {"notes": ["Band gap in G₀W₀, with spin–orbit coupling: 1.46 eV, direct, at Γ. Other k-points, in another valley or along a flat band, lie so near an edge in energy that whether the gap is direct is too close to tell. Without the coupling the band gap is 1.55 eV. The steps and the error that follow are of that gap.", "In r²SCAN without rVV10, G₀W₀'s two edge states lie 0.29 eV apart. With bare exact exchange in place of r²SCAN's exchange and correlation they would lie 5.7 eV apart, so screening takes back 4.2 eV. The quasiparticles' weights Z are 0.75 at the top and 0.77 at the bottom.", "Convergence: 64 k-points, with the screening and the empty bands cut off at 100 eV, give an unconverged 1.44 eV. Extrapolating the mesh, from 27 and 64 points, changes that by +0.07 eV. Extrapolating the basis, by runs with harder PAW files and cutoffs of up to 260 eV on a coarser mesh, and by a remainder that is fitted to higher cutoffs in small cells, changes it by +0.04 eV. The numerical error is about ±0.08 eV, mostly from the k-mesh.", "So narrow a gap in r²SCAN screens too strongly, and one step of GW from it is unreliable. With the coupling, r²SCAN's least direct gap is 0.21 eV. Its bands are taken not to be inverted, since the states on the gap's two sides don't exchange their weights on the elements."], "on_the_method": {"caveats": ["So narrow a gap in r²SCAN screens too strongly, and one step of GW from it is unreliable.", "The numerical error is about ±0.08 eV, mostly from the k-mesh."], "uncertainty_of_the_calculation": {"band gap": "0.08 eV"}}}, "run_times": {"this_calculation": ["G₀W₀@r²SCAN quasiparticle energies with their ground state, 4 runs (9 atoms): from 13 s (1 k-point, 956 bands, 100 eV screening cutoff) to 62 s (1 k-point, 1,955 bands, 165 eV screening cutoff) on 4 vCPUs (Intel Xeon), summing to 2.3 min.", "G₀W₀@r²SCAN quasiparticle energies with their ground state, 3 runs (9 atoms): from 21 s (3×3×3 k-mesh, 956 bands, 100 eV screening cutoff) to 59 s (1 k-point, 3,799 bands, 260 eV screening cutoff) on 16 vCPUs, summing to 2.1 min.", "r²SCAN+rVV10 single point with band energies (9 atoms, 4×4×4 k-mesh, bands at 7 k-points): 10 s on 4 vCPUs (Intel Xeon).", "r²SCAN single point, 2 runs (9 atoms): 6 s (3×3×3 k-mesh) and 17 s (5×5×5 k-mesh) on 4 vCPUs (Intel Xeon).", "r²SCAN single point with band energies, 3 runs (9 atoms, 4×4×4 k-mesh): from 7 s (bands at 2 k-points) to 14 s (bands at 32 k-points) on 4 vCPUs (Intel Xeon), summing to 34 s.", "r²SCAN+SOC single point with band energies, 2 runs (9 atoms, 4×4×4 k-mesh): 16 s (bands at 9 k-points) and 29 s (with a search for the band edges over many further k-points) on 16 vCPUs (Intel Xeon).", "Together these used 59 vCPU-minutes."]}}